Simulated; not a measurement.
{"formula": "Ca3Zn3Te2O12", "space_group": "Ia-3d", "property": "point defect", "of": {"defect": "interstitial H"}, "method": {"name": "r²SCAN supercell at one k-point, searched from several starting structures in PBEsol, corrected for its size, and set against HSE06's band edges", "program": "VASP 6.6.1, with our DFT code for the band edges and the permittivity, and pydefect 0.10.1 for the correction"}, "notes": ["Charges from +1 to −1 were calculated, in a supercell of 80 atoms whose images lie 10.9 Å apart. There, at one mean-value k-point, away from Γ, VASP relaxed ten defect structures with PBEsol, and then, with r²SCAN, the best at each charge that the defect held. A relaxation stops, often at its first step in the second functional, once it is predicted to gain under 4 meV more in the first or 8 meV in the second, and that gain is counted. One that runs out of steps may have up to 50 meV left. The size correction (after Kumagai and Oba) uses a static permittivity of 10.1.", "Only its likeliest places were calculated, so a lower one may have been missed. Only the nearest neighbours are listed, so longer bonds may be left out. HSE06 often makes so wide a gap too narrow, by a few tenths of an eV or, in the widest, by over 2 eV, so levels may lie further from one edge or both than is given, and one just inside the true gap may be missed. The edges' error also passes into the formation energies of charged states, and of those with a shallow or localised carrier.", "The remaining notes are on the crystal's structure and ground state.", "The gap in r²SCAN is typically 20 to 30% too narrow, by our tests."], "caution": "Some of these results are doubtful; see the notes after them.", "structure": {"cell": {"a": 12.575}, "sites": [["Ca", "24c", 0.125, 0, 0.25], ["Zn", "24d", 0.375, 0, 0.25], ["Te", "16a", 0, 0, 0], ["O", "96h", 0.0268, 0.0499, 0.6429]], "relaxed_in": "r²SCAN", "starting_structure": "a measured one from the Crystallography Open Database"}, "values": {"host_band_gap_eV": 4.23, "stable_charges": null, "transition_levels": [{"charges": "+1/0", "above_valence_band_eV": null, "below_conduction_band_eV": null}, {"charges": "0/-1", "above_valence_band_eV": null, "below_conduction_band_eV": null}], "formation_energy_with_fermi_level_at_valence_band_top_eV": {"+1": -2.01, "0": null, "-1": 5.4}, "formation_energy_with_fermi_level_in_mid_gap_eV": 0.1, "growth_for_these_energies": {"favours_the_defect": "most", "chemical_potentials_from_elements_at_0_K_eV": {"H": -0.71}, "in_equilibrium_with": ["H₂ gas at 1000 K and 1 bar"]}, "unpaired_electrons": {"+1": 0, "0": 1, "-1": 0}}, "ground_state": {"method": "r²SCAN", "program": "our DFT code", "energy_above_hull_meV_per_atom": 0, "magnetic_order": "none"}, "notes_on_the_results": {"notes": ["Aligned by the mean electrostatic potential, HSE06's valence-band top lies 0.88 eV below r²SCAN's, and its conduction-band bottom 0.35 eV above r²SCAN's, whose gap is 3.00 eV with the supercell's settings. These values leave out spin–orbit coupling, which hardly changes the ground state's gap. Unless it is said below, a deep level stays put while those edges move, so its depth changes by that edge's shift.", "The charges' crossing (+1/−1) lies 3.71 eV above the valence-band top.", "At a charge of +1, it has 1 O at 1.06 Å. At a charge of −1, it has 1 O at 0.99 Å, and one O atom has moved 0.7 Å off its site. At a charge of 0 the defect has the localised electron. 26% of its orbital is on one Te, with 56% in all on five O nearby. The Te's 6 bonds to O, of 1.90 to 2.06 Å, lengthen by between 0.02 and 0.33 Å.", "The following capture's numbers are only for information, and aren't settled, since the energy of one of its two charges isn't. At a charge of 0 the defect can capture a hole from the valence-band top, which frees 3.31 eV. The atoms then move, by 2.2 amu^½ Å in mass-weighted distance, and give 1.36 eV to phonons, so the emission peaks at 1.95 eV. Of that relaxation, 0.31 eV is the correction for the cell's size, mostly for the ions' polarisation beyond it. The motion and its forces are only those within the cell. By the forces that set off that motion, the phonons' mean energy is 64 meV, and so the Huang–Rhys factor is 21. That makes the band 0.69 eV wide at half its height in the cold, and 0.76 eV at 300 K. The two states' parabolas cross 0.70 eV up, which is the classical barrier to capture without light. Any error in HSE06's gap passes into these energies.", "In r²SCAN the lowest state at a charge of −1 came from the proton's own structure, and lies 1.05 eV below the best from the other starting structures. From +1 to that state the H stays bonded to O, and one Te–O bond lengthens from 2.06 to 2.66 Å.", "At a charge of 0 the electron is loosely trapped. In our tests such ones came out up to 1.1 eV deeper than in HSE06, so that charge's energy and levels aren't settled. H is bonded at −1 as it is at +1, so it isn't a hydride there, and the two electrons are on the host.", "These numbers aren't settled, and are only for information. The charges that came out stable are +1, 0 and −1. With the Fermi level at the valence-band top, the formation energy came out at 1.29 eV at a charge of 0. A localised carrier's energy is from an orbital of the distorted cell without it, and moves with its band edge from r²SCAN to HSE06. Counted from the valence-band top, the runs put the level (+1/0) at 3.31 eV and the level (0/−1) at 4.10 eV.", "H₂ is taken as no richer than at 1000 K and 1 bar, and all else is at 0 K. Steam and hydrogen's other gaseous compounds are counted only as solids at 0 K, so in a crystal that hydrogen reduces easily the true formation energy is higher. With the Fermi level less than 2.01 eV above the valence-band top its energy is below zero, so it would form until it had pushed the Fermi level back."], "on_the_method": {"known_error": "This sort of defect wasn't checked systematically, but donors' levels deeper than 0.1 eV were 0.4 eV from measured ones on average, and anion vacancies' 0.6 eV; formation energies were 0.5 eV off for Schottky and Frenkel pairs, nearly all in halides, and a like calculation of neutral oxygen vacancies was 0.8 eV off."}}, "run_times": {"this_property": ["Our DFT code, r²SCAN single point (80 atoms, 3×3×3 k-mesh): 11 s on 16 vCPUs (AMD EPYC).", "Our DFT code, HSE06 single point (80 atoms, 2×2×2 k-mesh): 2.8 min on 32 vCPUs (AMD EPYC).", "Our DFT code, r²SCAN single point with band energies (80 atoms, 3×3×3 k-mesh, bands at 4 k-points): 17 s on 16 vCPUs (AMD EPYC).", "Our DFT code, r²SCAN DFPT Γ-point phonons, permittivity and Born charges with their ground state (80 atoms, 3×3×3 k-mesh, further k-points of its own for the field's response): 24 min on 16 vCPUs (Intel Xeon).", "pydefect, finite-size charge corrections, 18 runs: 2 s each on 4 vCPUs (Intel Xeon), summing to 36 s.", "Its runs, timed or not, include those on the perfect crystal, and any on an element, but not those behind its hull of competing phases."]}}